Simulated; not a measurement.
{"formula": "Ta4C3N", "space_group": "Pm-3m", "property": "phonon-limited electrical resistivity", "method": {"name": "An attempt at harmonic phonons and their coupling to the electrons by linear response in PBEsol, with spin–orbit coupling, and then at the Boltzmann equation, whose result our own script scales to the converged plasma energy", "program": "dft"}, "notes": ["The resistivity is the ordered model's. Scattering by disorder is left out, and can far outweigh the phonons', so the disordered alloy's may be many times higher.", "The second relaxation has no spin–orbit coupling.", "It's in PBEsol since the DFT code's linear response in r²SCAN doesn't take spin–orbit coupling."], "caution": "Some of these results are doubtful; see the notes after them.", "values": {"resistivity_300K_microohm_cm": null}, "structure": {"cell": {"a": 4.445}, "sites": [["Ta", "1a", 0, 0, 0], ["Ta", "3c", 0, 0.5, 0.5], ["C", "3d", 0.5, 0, 0], ["N", "1b", 0.5, 0.5, 0.5]], "relaxed_in": "r²SCAN", "starting_structure": "an ordered model of a disordered alloy, made by putting other elements into a structure from the Materials Project or the Crystallography Open Database and relaxing it with the learned potential PET-OMat"}, "ground_state": {"method": "r²SCAN", "program": "dft", "energy_above_hull_meV_per_atom": 81, "magnetic_order": "none"}, "notes_on_the_results": {"notes": ["No value is given. In PBEsol it has an imaginary harmonic phonon, of 6.2i meV at q = (0.25, 0.25, 0) in the reciprocal axes of the cell that is given. The crystal may distort, or be held by its atoms' own motion, or the functional may be wrong. In that phonon, Ta has 66% of the atoms' mean square displacement, N 22% and C 12%. Of the mean square motion between Ta and its nearest neighbours (C and N), 10% is along the bonds and the rest across them. The run stops at the first phonon past about 2.5i meV, so any that it hadn't reached may be more strongly imaginary. There were 2 runs, in which the phonons' mesh, the k-points and the Fermi surface's mesh stood for supercells of the following widths. At 13, 40 and 88 Å, the softest phonons depended much on their interpolation, and λ was 1.34. The run at 15, 31 and 92 Å gave this result. The last run that gave numbers is the one at 13, 40 and 88 Å.", "The run's numbers follow all the same. They may be far off.", "The DFT code relaxed the crystal again in PBEsol, where its volume is 1.4% smaller. Linear response gave its harmonic phonons and their coupling to the electrons, with spin–orbit coupling, on a mesh that stands for a supercell 13 Å wide. The electrons' smearing of 0.4 eV, with which the phonons were calculated, can hide a weak charge-density wave.", "By the Boltzmann equation, phonons give a perfect crystal 26.1 μΩ cm at 300 K.", "Carriers, in PBEsol: a plasma energy of 8.38 eV, 0.34 states per eV per atom at the Fermi level, and a root mean square speed of 0.93 × 10⁶ m/s.", "Scattering: λ = 1.34, and λ_tr = 1.93 with each collision counted by how much it turns the current. Half of λ_tr comes from phonons under 10.6 meV. The lifetime, by Drude's formula, is 2.68 fs.", "In μΩ cm, the resistivity is 1207 λ_tr over the square of the plasma energy in eV, times 0.93 for how fully 300 K excites the phonons, and times 0.84 for the rest: the current favours the states that scatter least, and the bands change within kT of the Fermi level. With only the temperature and the phonons' excitation changed, as in Ziman's formula, it rises by 0.368% per K at 300 K, and falls to 5 μΩ cm at 77 K, where that formula errs high. Half of the resistivity at 77 K comes from phonons under 9.1 meV.", "The mean free path, weighted by the current, is 2.98 nm. That is so short that a real crystal's resistivity would begin to saturate, below this value. A square wire 8 nm wide along an edge of the cubic cell would have 32.4 μΩ cm, if its walls scatter every electron diffusely. Wires in other directions may differ: in our two tests on cubic metals, they gave up to 7% more in NiAl, and about twice as much in ReO₃.", "By Drude's formula, the resistivity is scaled from the plasma energy on the Fermi surface's mesh to the converged one. The mean free path isn't scaled, and its change with the mesh isn't given. With an eighth of the points on the mesh for the Fermi surface, the resistivity comes out within 1%, and the wire's differs by 2%. The full mesh's density of states is within 3% of the converged one. These numbers are from the run at 13, 40 and 88 Å. The phonons were calculated directly at none of the wavevectors that would double the primitive cell, so an instability there could be missed. Correcting the interpolated phonons on a finer mesh of k-points moves λ by 42%, so it is rougher than usual.", "Its λ is over 1.3, and one so large is often overstated. In our test, three compounds with one got about two to three times the λ that measurements give. The resistivity rises with λ."], "on_the_method": {"known_error": "In our tests on 16 heavy metals it gave 0.6 to 1.3 times the measured resistivities, and typically 0.85 times. Those runs had passed the checks that this one failed."}}, "run_times": {"this_property": ["PBEsol single point, 2 runs (8 atoms): 4 s (5×5×5 k-mesh) and 6 s (11×11×11 k-mesh) on 4 vCPUs (AMD EPYC).", "PBEsol relaxation (8 atoms, 500 k-points, 5 steps): 6 s on 4 vCPUs (AMD EPYC).", "PBEsol+SOC DFPT electron–phonon coupling with its ground state, Boltzmann resistivity and Eliashberg equations (8 atoms, 9×9×9 k-mesh, 3×3×3 q-mesh, 20×20×20 fine k- and q-mesh): 2.7 h on 60 vCPUs (Intel Xeon).", "PBEsol+SOC DFPT electron–phonon coupling with its ground state, Boltzmann resistivity and Eliashberg equations, stopped early after an imaginary phonon (8 atoms, 256 k-points, 32-point q-mesh): 7.3 min on 60 vCPUs (Intel Xeon).", "Together these used 169 vCPU-hours."]}}